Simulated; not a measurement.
{"formula": "C15H14CoN2O4", "space_group": "P-1", "property": "effective masses", "method": {"name": "r²SCAN+rVV10 without spin–orbit coupling or phonons, as the bare bands' conductivity masses, averaged over each edge's carriers at 300 K", "program": "The DFT code and BoltzTraP2 26.3.1"}, "notes": ["A carrier's mass is the harmonic mean over directions.", "The distance to the next band is the least at one k-point, among the states within 0.1 eV of the edge.", "The moments are held in their order, which a real crystal may have lost at 300 K. Another order, even of nearly the same energy, can halve or double a heavy mass.", "Values are capped at 50 mₑ. A heavier mass is only rough, and the interpolation's noise can make it far too light.", "The remaining notes are on the crystal's structure and ground state.", "Without a U, the gap in r²SCAN+rVV10 of a compound with moments on an open d shell can be several times too narrow.", "r²SCAN+rVV10 can choose the wrong magnetic order, or give one to a crystal that really has none."], "caution": "Some of these results are doubtful; see the notes after them.", "structure": {"cell": {"a": 8.603, "b": 8.708, "c": 9.663, "alpha": 95.5, "beta": 103.76, "gamma": 102.51}, "sites": [["N", "2i", 0.1788, 0.1568, 0.3337], ["N", "2i", 0.1965, 0.8342, 0.0329], ["H", "2i", 0.0096, 0.3195, 0.6844], ["H", "2i", 0.051, 0.9508, 0.3826], ["H", "2i", 0.0655, 0.6234, 0.0759], ["H", "2i", 0.1486, 0.504, 0.5356], ["H", "2i", 0.1712, 0.2603, 0.6299], ["H", "2i", 0.2298, 0.4588, 0.925], ["H", "2i", 0.2645, 0.9418, 0.5983], ["H", "2i", 0.2651, 0.6155, 0.2965], ["H", "2i", 0.3257, 0.5595, 0.682], ["H", "2i", 0.3281, 0.3601, 0.2996], ["H", "2i", 0.3619, 0.3548, 0.8666], ["H", "2i", 0.3514, 0.0395, 0.0084], ["H", "2i", 0.4318, 0.9466, 0.7722], ["H", "2i", 0.442, 0.6262, 0.4861], ["Co", "2i", 0.014, 0.8409, 0.8458], ["C", "2i", 0.1192, 0.636, 0.7193], ["C", "2i", 0.1432, 0.3508, 0.6991], ["C", "2i", 0.1598, 0.2089, 0.9205], ["C", "2i", 0.1658, 0.0419, 0.4161], ["C", "2i", 0.178, 0.7178, 0.1134], ["C", "2i", 0.1915, 0.5129, 0.6533], ["C", "2i", 0.2313, 0.3519, 0.8566], ["C", "2i", 0.288, 0.0379, 0.537], ["C", "2i", 0.2937, 0.7142, 0.2392], ["C", "2i", 0.32, 0.2714, 0.3708], ["C", "2i", 0.337, 0.9491, 0.0768], ["C", "2i", 0.4335, 0.1595, 0.5793], ["C", "2i", 0.4385, 0.8365, 0.2875], ["C", "2i", 0.4481, 0.2771, 0.4907], ["C", "2i", 0.4589, 0.9555, 0.201], ["O", "2i", -0.0107, 0.5936, 0.76], ["O", "2i", 0.1058, 0.0759, 0.8402], ["O", "2i", 0.1613, 0.2326, 0.052], ["O", "2i", 0.1893, 0.7824, 0.7339]], "relaxed_in": "r²SCAN+rVV10", "starting_structure": "a measured one from the Crystallography Open Database"}, "values": {"electron_mass_mₑ": 3.2, "electron_masses_by_direction_mₑ": {"at 3° from [101]": 1.2, "at 12° from [10−1]": 9.2, "at 12° from the normal to the ac plane": 47}, "electron_mass_within_layers_mₑ": 2.4, "electron_density_of_states_mass_mₑ": 5.1, "effective_density_of_conduction_states_at_300_K_per_cm3": 2.9e+20, "distance_to_the_next_conduction_band_of_its_spin_eV": 0.01, "hole_mass_mₑ": "over 50", "hole_masses_by_direction_mₑ": {"at 11° from [011]": "over 50", "at 12° from the normal to the bc plane": "over 50", "at 9° from [01−1]": "over 50"}, "hole_mass_within_layers_mₑ": "over 50", "hole_density_of_states_mass_mₑ": 22, "effective_density_of_valence_states_at_300_K_per_cm3": 2.6e+21, "distance_to_the_next_valence_band_of_its_spin_eV": 0.0}, "ground_state": {"method": "r²SCAN+rVV10", "program": "dft", "energy_above_hull_meV_per_atom": 168, "magnetic_order": "antiferromagnetic"}, "notes_on_the_results": {"notes": ["Holes: 660 mₑ at 11° from [011], 2800 at 12° from the normal to the bc plane and 32000 at 9° from [01−1], with a harmonic mean of 1600. Within the layers the mass runs from 1100 mₑ at 21° from [111] to 5700 at 6° from [1−11], with a harmonic mean of 1900. Their density-of-states mass, with all bands and valleys, is 22.1 mₑ. At the edge's own wavevector, the next band of its spin lies 0.01 eV lower. Among the states within 0.1 eV of the edge, that vertical distance falls to zero.", "The gap of these bands, 1.40 eV, is well under HSE06's, 3.06, but HSE06 can overstate the gaps of such compounds, so either may be the nearer.", "The magnetic cell is twice as large as the crystal's primitive cell. That folds the bands, so the next band can be the same one, brought from another wavevector."], "on_the_method": {"known_error": "We have no test on magnets or on bands as narrow as its electrons' and holes', whose masses depend strongly on the functional, and whose real carriers often hop as small polarons."}}, "run_times": {"this_property": ["r²SCAN+rVV10 single point with band energies, 8 runs (144 atoms, 36 k-points, spin-polarised): from 77 s (bands at 1 k-point) to 10 min (bands at 273 k-points) on 16 vCPUs (AMD EPYC), summing to 53 min.", "BoltzTraP2, band interpolation and Boltzmann transport (144 atoms, 22 bands, 461 irreducible k-points): 7 s on 4 vCPUs (AMD EPYC).", "Together these used 14 vCPU-hours."]}}